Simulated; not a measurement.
{"what": "The passage of one Nb atom through monolayer 1T-TiS₂ with no defect.", "series": ["Metals through monolayer 1T-TiS₂ with no defect (the metal changes)", "Nb through openings in monolayer 1T-TiS₂ (the opening changes)", "Nb through sheets with no defect (the sheet changes)"], "method": "Plane-wave PAW DFT in our DFT code, with a smooth cutoff about 360 eV, Gaussian smearing of 0.05 eV, a dipole correction and a search for lower electronic states at each minimum and top. Structures, and every value that names no other method, are from r²SCAN+rVV10 on a shifted 2×2 k-mesh, at its own lattice constant. The values of HSE06+rVV10, rev-vdW-DF2, RPBE are single points at those structures, and not their own minima or saddles. HSE06's rVV10 has our DFT code's own fitted damping. RPBE has no dispersion. Each value under energies includes the change that r²SCAN+rVV10 gave on a shifted 4×4 k-mesh. The periodic cell is neutral, with one guest, and the sheet free-standing, with no substrate, metal film or field. Energies are static, with no zero-point or thermal terms, and with collinear spin and no spin–orbit coupling.", "search": "The learned potential PET-MAD-S 1.6 proposed the structures: it dropped the atom on up to ten spots of each face (or of one, where they're alike) and put it at 16 random places in the sheet, all within 2.3 Å of the cell's middle, and relaxed 2 ways through, of which 1 had its minima relaxed in DFT. The minima and tops given here were then relaxed in r²SCAN+rVV10, with every atom free and the cell fixed, the tops by a climbing elastic band. The atom was also dropped on any of the usual sites that those lacked in r²SCAN+rVV10 itself. The path is the lowest over all those hops, which may be joined through copies by symmetry. Hops that looked far lower than the highest weren't climbed. No path was tried on which the atom stays behind in place of one of the sheet's, so a lower route may exist. As the faces are alike, r²SCAN+rVV10 also climbed a band, with no proposal, from one or more of the stops on the lowest path found until then to the same stop turned over, so that the way out could be a copy of the way in.", "lab_check": "The barriers are unchecked, as we found no measured one for a metal's passage through a known opening. Against related measurements, mostly on supported sheets or bulk crystals, r²SCAN+rVV10 missed two of our marks. Taking a top under the free atom's energy plus 0.3 eV as passable, it gave 4 of 5 reported outcomes (3 of them inferred with DFT's help), but not the only one that was blocked, Au at bilayer silica. For K on graphene it gave a binding 46% (0.46 eV) stronger, and a height just over 7% lower, than those on graphite, against marks of 25% and 7%. It met our marks on 6 bond lengths in graphene's holes (1.2% off on average; 4 are EXAFS fits of N-doped carbon powders) and on adatoms' sites and magnetism (5 of 6 right, but not Co's site).", "known_errors": "The search can miss a lower path or minimum. A second one, with other random starts and twice the effort, moved 5 of 58 random cases' barriers by over 0.1 eV: one down by 0.4 eV (53%), and four up by 8 to 14%. Another learned potential led DFT to a barrier over 0.1 eV lower in 2 of 27 (by 4 to 5%), and to such a deeper minimum in 1 of 28 (by 7% of its binding). Cells about twice as large moved 10 barriers by 0.05 eV on average (1.5% of their mean, but 45% of the smallest), and their binding energies by up to 7%, though the cases that depend most on the k-mesh weren't among them. In 4 cases VASP, on the same structures, differed by up to 0.02 eV in the barrier (at most 8%) and up to 0.13 eV in the binding energy (29% of that one).", "definitions": "A minimum counts if the guest has pulled none of the sheet's atoms from its place, or else only where no other was found. A landing is the lowest such one that an atom dropped from that side relaxed into, which can lie within the sheet, or at which the proposed paths stopped at over 1.9 Å from the middle on that side, if the way from there has the same top. A barrier is the path's top over that landing, so it leaves out the energy to get away again afterwards. The binding energy is the free atom's and the empty sheet's, less that of the deepest minimum that counts, which needn't lie on the path. A height is over the sheet's middle plane, as that lies about the atom. The solid metal is bcc Nb.", "empty_sheet": {"cell": "Ti16S32", "unstrained_lattice_constant_A": 3.411, "faces_are_alike": true, "widest_straight_channel_radius_to_the_nuclei_A": 1.14, "cell_moment_muB": {"r²SCAN+rVV10": 0.0, "HSE06+rVV10": 0.0, "rev-vdW-DF2": 0.0, "RPBE": 0.0}, "work_function_of_the_upper_face_eV": 5.98}, "free_atom_moment_muB": {"r²SCAN+rVV10": 5.0, "HSE06+rVV10": 5.0, "rev-vdW-DF2": 5.0, "RPBE": 5.0}, "outcome": "A trap lies on the path, out of which the atom has to climb about 1.8 eV in r²SCAN+rVV10, more than the barrier from above.", "energies": {"barrier_from_above_eV": {"r²SCAN+rVV10": 1.13, "HSE06+rVV10": 0.96, "rev-vdW-DF2": 1.03, "RPBE": 1.05}, "binding_energy_eV": {"r²SCAN+rVV10": 6.16, "HSE06+rVV10": 5.94, "rev-vdW-DF2": 6.84, "RPBE": 5.98}, "top_over_the_free_atom_eV": {"r²SCAN+rVV10": -4.47, "HSE06+rVV10": -4.46, "rev-vdW-DF2": -5.31, "RPBE": -4.37}, "top_over_the_deepest_minimum_eV": {"r²SCAN+rVV10": 1.68, "HSE06+rVV10": 1.48, "rev-vdW-DF2": 1.53, "RPBE": 1.61}, "deepest_minimum_over_the_solid_metal_eV": {"r²SCAN+rVV10": 0.6}, "top_over_the_solid_metal_eV": {"r²SCAN+rVV10": 2.29}}, "agreement": {"barrier_from_above": "The 4 functionals span 0.17 eV (15% of r²SCAN+rVV10's value), and agree on the sign.", "binding_energy": "The 4 functionals span 0.90 eV (15% of r²SCAN+rVV10's value), and agree on the sign.", "top_over_the_free_atom": "The 4 functionals span 0.94 eV (21% of r²SCAN+rVV10's value), and agree on the sign."}, "landing_from_above": {"height_A": 2.29, "nearest_neighbours_A": {"S": [2.29, 2.29, 2.3], "Ti": [2.95, 3.08, 3.08]}, "guest_hirshfeld_moment_muB": 0.88, "guest_bader_charge_e": 1.33, "largest_move_of_a_sheet_atom_A": 0.21, "cell_moment_muB": {"r²SCAN+rVV10": 1.0, "HSE06+rVV10": 1.0, "rev-vdW-DF2": 0.0, "RPBE": 0.53}, "work_function_of_the_upper_face_eV": 5.1}, "deepest_minimum": {"height_A": 1.24, "nearest_neighbours_A": {"S": [2.31, 2.31, 2.38, 2.44], "Ti": [2.68, 3.09, 3.09]}, "guest_hirshfeld_moment_muB": 0.16, "guest_bader_charge_e": 1.57, "sheet_bonds_opened": ["S–Ti from 2.45 to 4.06 Å", "S–Ti from 2.39 to 4.06 Å"], "largest_move_of_a_sheet_atom_A": 1.26, "cell_moment_muB": {"r²SCAN+rVV10": 3.0, "HSE06+rVV10": 3.0, "rev-vdW-DF2": 2.2, "RPBE": 2.73}, "work_function_of_the_upper_face_eV": 5.53}, "top_of_the_path": {"height_A": -0.32, "nearest_neighbours_A": {"S": [2.27, 2.44, 2.44, 2.45, 2.73], "Ti": [2.75, 2.77, 3.13, 3.16]}, "guest_hirshfeld_moment_muB": 0.07, "guest_bader_charge_e": 1.49, "sheet_bonds_opened": ["S–Ti from 2.45 to 3.65 Å", "S–Ti from 2.45 to 4.28 Å", "S–Ti from 2.42 to 3.92 Å", "S–Ti from 2.39 to 3.09 Å", "S–Ti from 2.42 to 2.93 Å"], "sheet_bonds_made": ["S–Ti from 4.18 to 2.41 Å"], "largest_move_of_a_sheet_atom_A": 1.81, "cell_moment_muB": {"r²SCAN+rVV10": 1.03, "HSE06+rVV10": 1.0, "rev-vdW-DF2": 0.93, "RPBE": 1.1}, "work_function_of_the_upper_face_eV": 5.62, "energy_of_bending_the_sheet_alone_eV": 6.03}, "lower_minimum_with_an_atom_of_the_sheet_out_of_its_place": {"under_the_deepest_that_counts_eV": 0.05, "height_A": 0.02, "from_the_axis_A": 1.36, "nearest_neighbours_A": {"S": [2.34, 2.39, 2.39, 2.5, 2.71, 2.72], "Ti": [2.79, 3.17, 3.17]}, "sheet_bonds_opened": ["S–Ti from 2.45 to 4.60 Å", "S–Ti from 2.42 to 4.14 Å", "S–Ti from 2.42 to 2.92 Å", "S–Ti from 2.39 to 4.60 Å"], "sheet_bonds_made": ["S–Ti from 4.18 to 2.23 Å"]}, "path": {"about": "From above to below, in r²SCAN+rVV10, without the finer mesh. Energies count from the landing from above, and the images' include the smearing's entropy.", "steps": [{"minimum_eV": 0.0, "height_A": 2.29, "nearest_neighbours_A": {"S": [2.29, 2.29, 2.3], "Ti": [2.95, 3.08, 3.08]}}, {"hop": "climbed", "top_eV": 0.85, "images_height_A": [2.29, 2.19, 2.18, 2.37, 2.45], "images_eV": [0.0, 0.4, 0.84, 0.48, 0.25], "images_cell_moment_muB": [1.0, 1.0, 0.8, 1.9, 0.0]}, {"minimum_eV": 0.25, "height_A": 2.45, "nearest_neighbours_A": {"S": [2.28, 2.29, 2.29], "Ti": [2.53]}}, {"hop": "climbed", "top_eV": 0.81, "images_height_A": [2.45, 2.33, 1.95, 1.38, 1.24], "images_eV": [0.25, 0.51, 0.81, -0.27, -0.56], "images_cell_moment_muB": [0.0, 2.2, 2.9, 3.0, 3.0]}, {"minimum_eV": -0.57, "height_A": 1.24, "nearest_neighbours_A": {"S": [2.31, 2.31, 2.38, 2.44], "Ti": [2.68, 3.09, 3.09]}}, {"hop": "not climbed, as it looked far lower than the highest"}, {"minimum_eV": -0.62, "height_A": 0.02, "nearest_neighbours_A": {"S": [2.34, 2.39, 2.39, 2.5, 2.71, 2.72], "Ti": [2.79, 3.17, 3.17]}}, {"hop": "climbed", "top_eV": 1.14, "images_height_A": [0.02, 0.11, -0.04, -0.32, -0.41, -0.34], "images_eV": [-0.62, -0.41, 0.59, 1.15, 0.99, 0.95], "images_cell_moment_muB": [1.0, 1.0, 1.0, 1.0, 1.0, 1.0]}, {"minimum_eV": 0.94, "height_A": -0.34, "nearest_neighbours_A": {"S": [2.27, 2.46, 2.47, 2.52, 2.68], "Ti": [2.69, 2.69, 3.06, 3.2]}}, {"hop": "climbed", "top_eV": 0.98, "images_height_A": [-0.34, -0.28, -0.17, -0.11, -0.04, 0.09, 0.17, 0.26, 0.34], "images_eV": [0.95, 0.96, 0.98, 0.98, 0.97, 0.98, 0.98, 0.96, 0.95], "images_cell_moment_muB": [1.0, 0.9, 1.0, 1.0, 1.0, 1.0, 1.0, 1.0, 1.0]}, {"minimum_eV": 0.94, "height_A": 0.34, "nearest_neighbours_A": {"S": [2.27, 2.46, 2.47, 2.52, 2.68], "Ti": [2.69, 2.69, 3.06, 3.2]}}, {"hop": "a copy of another by symmetry", "top_eV": 1.14, "images_height_A": [0.34, 0.41, 0.32, 0.04, -0.11, -0.02], "images_eV": [0.95, 0.99, 1.15, 0.59, -0.41, -0.62], "images_cell_moment_muB": [1.0, 1.0, 1.0, 1.0, 1.0, 1.0]}, {"minimum_eV": -0.62, "height_A": -0.02, "nearest_neighbours_A": {"S": [2.34, 2.39, 2.39, 2.5, 2.71, 2.72], "Ti": [2.79, 3.17, 3.17]}}, {"hop": "not climbed, as it looked far lower than the highest"}, {"minimum_eV": -0.57, "height_A": -1.24, "nearest_neighbours_A": {"S": [2.31, 2.31, 2.38, 2.44], "Ti": [2.68, 3.09, 3.09]}}, {"hop": "climbed", "top_eV": -0.01, "images_height_A": [-1.24, -1.34, -1.38, -1.31, -1.34], "images_eV": [-0.56, -0.25, 0.0, -0.13, -0.13], "images_cell_moment_muB": [3.0, 0.3, 0.1, 0.0, 0.0]}, {"minimum_eV": -0.13, "height_A": -1.34, "nearest_neighbours_A": {"S": [2.29, 2.29, 2.32, 2.46], "Ti": [2.75, 2.93, 2.93]}}, {"hop": "climbed", "top_eV": 0.48, "images_height_A": [-1.34, -1.33, -1.43, -1.79, -2.29], "images_eV": [-0.13, -0.11, 0.0, 0.48, 0.0], "images_cell_moment_muB": [0.0, 0.0, 0.0, 1.1, 1.0]}, {"minimum_eV": 0.0, "height_A": -2.29, "nearest_neighbours_A": {"S": [2.29, 2.29, 2.3], "Ti": [2.95, 3.08, 3.08]}}], "higher_paths_tops_eV": [1.2]}, "structures": {"about": "Cartesian positions in Å, from r²SCAN+rVV10, of the guest and of 24 of the sheet's atoms about its way.", "cell": [[13.645, 0.0, 0.0], [-6.822, 11.817, 0.0], [0.0, 0.0, 17.0]], "empty": ["Ti -0.84 1.50 0.00", "S 0.86 0.50 1.41", "S -0.86 -0.50 -1.41", "S -0.86 3.44 1.41", "S -2.55 2.47 -1.41", "Ti 2.57 -4.41 0.00", "Ti 0.84 -1.50 0.00", "S 2.55 -2.47 1.41", "S 0.86 -3.44 -1.41", "Ti 2.54 1.45 0.00", "S 4.26 0.49 1.41", "S 2.56 -0.49 -1.41", "Ti 0.87 4.46 0.00", "S 2.56 3.45 1.41", "S 0.85 2.45 -1.41", "Ti 4.28 -1.45 0.00", "S 4.27 2.47 -1.41", "Ti -4.28 1.45 0.00", "S -2.56 0.49 1.41", "S -4.26 -0.49 -1.41", "Ti -0.87 -4.46 0.00", "Ti -2.54 -1.45 0.00", "S -0.85 -2.45 1.41", "S -2.56 -3.45 -1.41"], "landing_from_above": ["Nb -0.88 -0.51 2.35", "Ti -0.86 1.50 0.02", "S 0.97 0.56 1.50", "S -0.86 -0.50 -1.34", "S -0.86 3.45 1.43", "S -2.55 2.46 -1.40", "Ti 2.55 -4.44 -0.01", "Ti 0.87 -1.49 0.02", "S 2.56 -2.47 1.43", "S 0.86 -3.43 -1.41", "Ti 2.64 1.52 -0.08", "S 4.28 0.51 1.39", "S 2.54 -0.51 -1.40", "Ti 0.86 4.45 -0.01", "S 2.58 3.45 1.39", "S 0.83 2.45 -1.39", "Ti 4.28 -1.48 -0.01", "S 4.27 2.46 -1.46", "Ti -4.32 1.48 -0.07", "S -2.71 0.60 1.51", "S -4.25 -0.51 -1.40", "Ti -0.87 -4.48 -0.07", "Ti -2.53 -1.46 0.10", "S -0.83 -2.64 1.51", "S -2.57 -3.43 -1.40"], "deepest_minimum": ["Nb 0.13 -1.06 1.16", "Ti -0.82 1.70 0.15", "S 0.96 0.99 1.83", "S -0.67 -0.60 -1.04", "S -0.84 3.60 1.50", "S -2.55 2.42 -1.29", "Ti 2.50 -4.60 -0.15", "Ti 1.38 -1.78 -1.10", "S 2.25 -2.28 1.02", "S 0.75 -3.86 -1.76", "Ti 2.64 1.62 0.00", "S 4.24 0.46 1.38", "S 2.86 -0.20 -1.76", "Ti 0.83 4.54 -0.04", "S 2.56 3.54 1.40", "S 0.83 2.45 -1.35", "Ti 4.39 -1.34 -0.15", "S 4.35 2.51 -1.37", "Ti -4.19 1.43 0.20", "S -2.42 0.41 1.55", "S -4.23 -0.48 -1.29", "Ti -0.94 -4.57 0.00", "Ti -2.73 -1.62 0.15", "S -1.23 -2.80 1.83", "S -2.56 -3.43 -1.35"], "top_of_the_path": ["Nb 0.31 -0.29 -0.51", "Ti -0.99 1.90 0.61", "S 0.81 0.66 1.70", "S -1.24 -0.46 -2.16", "S -0.87 3.78 1.82", "S -2.50 2.50 -1.12", "Ti 2.54 -4.76 0.08", "Ti 2.01 -2.37 -1.07", "S 2.48 -2.49 1.17", "S 0.88 -4.11 -1.93", "Ti 2.54 1.72 0.38", "S 4.23 0.47 1.57", "S 2.52 -0.18 -1.51", "Ti 0.80 4.61 0.15", "S 2.57 3.63 1.63", "S 0.69 2.36 -1.06", "Ti 4.49 -1.47 0.24", "S 4.20 2.47 -1.20", "Ti -4.27 1.47 0.12", "S -2.55 0.30 1.33", "S -4.41 -0.35 -1.51", "Ti -0.88 -4.46 -0.27", "Ti -2.61 -1.50 -0.43", "S -0.56 -2.25 0.65", "S -2.62 -3.56 -1.68"]}, "run_times": ["relaxation with r²SCAN+rVV10 in our DFT code (3 atoms): 6 s on 8 vCPUs (AMD EPYC).", "starting structures, relaxed by the learned potential PET-MAD-S 1.6 (48 atoms): 31 s on 4 vCPUs (AMD EPYC).", "r²SCAN+rVV10 relaxations in our DFT code, with searches for lower electronic states, 11 runs (48 to 49 atoms): 81 to 1,314 s each on 16 vCPUs (AMD EPYC, AMD EPYC 9755, Intel Xeon).", "a search for resting places and paths, by the learned potential PET-MAD-S 1.6 (49 atoms): 1,064 s on 8 vCPUs (Intel Xeon).", "r²SCAN+rVV10 climbing elastic band in our DFT code, with a search for lower electronic states at its top, 7 runs (49 atoms): 875 to 2,157 s each on 16 vCPUs (AMD EPYC, AMD EPYC 9755, Intel Xeon).", "single points in our DFT code, with searches for lower electronic states, by r²SCAN+rVV10, rev-vdW-DF2, RPBE, 5 runs (1 to 49 atoms): 78 to 950 s each on 16 vCPUs (AMD EPYC, AMD EPYC 9755).", "HSE06+rVV10 single point in our DFT code, started from r²SCAN+rVV10's, with searches for lower electronic states, 4 runs (1 to 49 atoms): 16 to 68 s each on one H100.", "single points in our DFT code, with searches for lower electronic states, by r²SCAN+rVV10 (48 atoms): 81 s on 16 vCPUs (AMD EPYC).", "HSE06+rVV10 single point in our DFT code, started from r²SCAN+rVV10's, with searches for lower electronic states (48 atoms): 27 s on one H200.", "r²SCAN+rVV10 relaxation of the solid metal in our DFT code (1 atoms): 10 s on 8 vCPUs (AMD EPYC)."]}